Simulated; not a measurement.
{"material": "amorphous Ti₄₃Nb₃₆Ta₂₁ oxide", "nominal_atomic_percent": {"Nb": 10.96, "O": 69.56, "Ta": 6.39, "Ti": 13.09}, "how_its_cells_were_made": "The learned potential PET-MAD-S 1.6 cooled 6 melts of about 101 atoms (starting temperature 3200 to 3800 K) at 69 to 84 K/ps, with its pressure corrected to DFT's, to 45% of their starting temperature, and then to 300 K in a few ps. VASP, in r²SCAN+rVV10 without spin, then relaxed each glass's atoms and volume at 0 K. Springs kept the hot anions from pairing. So fast a quench leaves more disorder than a real glass has, and the composition may really crystallise or unmix.", "cell": "Number 5 of 6. One cell's values scatter about the glass's.", "atoms_in_the_cell": {"Nb": 11, "O": 71, "Ta": 7, "Ti": 13}, "structure": {"method": "A learned potential's quench, last relaxed in r²SCAN+rVV10 by our DFT code.", "cubic_cell_side_angstrom": 10.879, "positions_angstrom": {"Nb": [[4.08, 0.67, 6.63], [6.99, 9.98, 8.35], [1.15, 9.47, 9.52], [7.16, 5.21, 2.13], [10.88, 6.64, 0.84], [5.01, 7.3, 4.97], [8.26, 8.58, 1.7], [10.59, 8.2, 4.24], [6.75, 4.32, 9.76], [9.89, 1.98, 9.04], [5.44, 2.51, 3.9]], "O": [[8.21, 10.18, 6.41], [5.89, 10.67, 9.67], [10.36, 8.74, 5.99], [3.73, 3.53, 3.99], [6.92, 8.65, 0.33], [5.81, 4.19, 2.78], [2.08, 5.09, 4.93], [9.97, 1.39, 10.82], [2.48, 3.56, 9.43], [6.82, 3.15, 4.92], [5.58, 1.53, 2.3], [3.5, 4.46, 1.25], [8.66, 0.53, 3.97], [2.13, 10.71, 10.48], [4.95, 4.79, 9.54], [8.19, 2.7, 9.56], [9.36, 2.38, 2.24], [4.16, 7.69, 0.97], [8.06, 5.63, 9.23], [7.24, 7.04, 2.53], [6.77, 3.94, 7.81], [0.32, 10.15, 3.71], [6.0, 5.77, 5.38], [3.91, 6.44, 3.45], [8.7, 8.78, 3.9], [6.37, 5.87, 0.32], [0.85, 1.08, 1.79], [8.53, 4.71, 3.32], [6.74, 9.73, 2.72], [7.29, 0.85, 0.68], [3.96, 7.39, 6.41], [3.02, 10.18, 5.79], [4.14, 4.63, 6.91], [7.76, 8.22, 8.42], [3.6, 1.86, 0.55], [7.75, 3.97, 0.71], [2.3, 1.92, 5.78], [9.29, 10.17, 1.64], [1.21, 3.77, 6.93], [10.36, 3.93, 5.23], [4.72, 2.45, 5.94], [10.82, 3.51, 9.1], [1.68, 6.11, 7.37], [5.8, 0.46, 4.52], [10.36, 8.77, 8.53], [6.3, 8.59, 5.18], [2.42, 8.71, 8.41], [9.18, 7.49, 0.08], [3.24, 0.52, 3.28], [10.31, 5.04, 1.57], [9.95, 6.15, 7.3], [4.52, 10.45, 1.12], [0.93, 8.29, 0.01], [8.54, 0.05, 8.69], [1.71, 8.16, 4.15], [2.2, 9.49, 2.02], [2.6, 6.1, 9.61], [1.74, 6.46, 1.97], [0.23, 0.24, 8.69], [4.92, 7.63, 9.07], [4.12, 8.96, 3.63], [1.18, 3.9, 2.8], [10.84, 6.05, 9.81], [10.87, 1.94, 4.06], [10.65, 6.35, 4.56], [0.45, 0.18, 6.08], [3.5, 0.97, 8.21], [9.75, 1.72, 7.06], [5.7, 10.58, 7.07], [10.12, 7.72, 2.27], [5.64, 2.67, 10.37]], "Ta": [[9.26, 6.99, 8.85], [0.39, 2.14, 5.88], [2.76, 4.91, 2.9], [10.2, 3.77, 3.24], [10.02, 10.28, 7.2], [2.52, 0.49, 1.33], [7.46, 10.16, 4.62]], "Ti": [[5.88, 4.14, 6.33], [3.0, 7.89, 2.32], [8.44, 2.16, 0.57], [1.35, 4.92, 8.83], [10.17, 0.51, 2.76], [5.07, 10.48, 2.87], [3.86, 3.59, 10.52], [0.4, 5.48, 6.06], [2.26, 9.96, 4.18], [2.96, 3.75, 5.89], [5.53, 0.95, 0.22], [5.57, 7.49, 10.75], [3.29, 7.1, 8.25]]}}, "density": {"method": "The volume that VASP's r²SCAN+rVV10 gave after the learned potential's quench.", "known_error": "It was 4% from the measured density (root mean square) in 45 oxide glasses and dense films.", "g_per_cm3": 5.22}, "thermal_conductivity": {"method": "Calculated by the harmonic theory of Allen and Feldman, in r²SCAN+rVV10 without spin, by our plane-wave PAW DFT code. That relaxed the cell's atoms again at its volume, to 0.003 eV/Å, and found its force constants by perturbation theory, at 500 eV and Γ. They were interpolated to 4×4×4 wavevectors, with the long-ranged forces of the Born charges. A mode's diffusivity sums its couplings to the others by the heat flux, and we gave that sum's delta function a Gaussian's standard deviation of 1.2 meV, which is four spacings of the lower half of the modes. The modes have Bose–Einstein statistics, and the structure is frozen at every temperature. Anharmonicity, the long free paths of sound waves, any electrons' heat and a film's interfaces are left out.", "known_error": "It usually reads low, and it failed its check on films. For about 55 bulk oxide glasses at room temperature, it gave a median 0.8 of the measured value, and 0.65 to 1.1 for eight in ten. About a quarter of those were measured as diffusivities, which we multiplied by our own heat capacities. For 19 oxide and nitride films the median was 0.8 too, but that range was 0.5 to 1.6, and it predicted the changes between one laboratory's films no better than assuming none. In–Zn and In–Ga–Zn oxides read 0.45 to 0.75, and no oxide of Hf or Zr could be checked. Other temperatures are nearly unchecked, and the cold values can be much lower still, as Si₃N₄'s was at 100 K.", "at_300_k_w_per_m_k": 0.895, "along_x_y_and_z_at_300_k_w_per_m_k": [0.932, 0.869, 0.882], "by_temperature_w_per_m_k": {"100 K": 0.423, "150 K": 0.6, "200 K": 0.729, "250 K": 0.824, "300 K": 0.895, "400 K": 0.986, "500 K": 1.04, "600 K": 1.07}}, "dielectric_response": {"method": "Perturbation theory in r²SCAN+rVV10 by our DFT code, on a shifted 2×2×2 mesh, with the ions' part from the harmonic modes at Γ. One soft mode can dominate that part in a cell.", "known_error": "These weren't themselves checked against measurements. In 356 oxide cells both constants were a median 2% above those of a method in VASP, whose static constant erred by about 25% against measured oxides. That one was 1.6 to 1.8 times too high for five of nine films with much La or Zr, and only 0.4 to 0.6 of the four highest measured constants, those of Nb₂O₅, SrTa₂O₆, LaLuO₃ and a bismuth borate.", "electronic_dielectric_constant": 5.08, "static_dielectric_constant": 25.7, "mean_born_charges_e": {"Nb": 6.25, "O": -2.6, "Ta": 6.77, "Ti": 5.26}}, "run_times": ["r²SCAN+rVV10 relaxation, perturbation theory with a field and Allen–Feldman sums in our DFT code (102 atoms): 488 s on 16 vCPUs (AMD EPYC)."]}